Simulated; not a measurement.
{"film": "amorphous Ga–Zn oxide (Ga:Zn = 1:1)", "defect": "one H in an oxygen vacancy", "method": "Plane-wave PAW DFT in VASP 6.6.1, with the potentials In_d, Ga_d_GW, Zn, O and H, at 450 eV, in a periodic amorphous cell of about 72 metal atoms, made self-consistent at the one k-point (¼, ¼, ¼). Each run begins with a rough one in PBEsol, which in a charged cell gives a BRMIX warning, as it starts from neutral atoms. Every run is a single point at a structure that r²SCAN relaxed in our DFT code, in a cell that a learned potential had quenched. A defect's structure is a minimum from a search about one site. It needn't be the lowest there, nor its charge the stable one. The cell has one defect for about 100 O, and a uniform background cancels any charge. Its O are matched to the perfect film's by the least movement, which also names any vacant site, and a distance from the defect is from the nearest of that site and its H. r²SCAN and LAK are meta-GGAs, and HSE06 is a screened hybrid. A hyperfine coupling, as ESR or ENDOR sees it, is between the cell's one unpaired electron and a nucleus, with the atoms at rest, scalar relativity and no spin–orbit coupling. It has an isotropic (Fermi contact) part and a dipolar one, and its principal values include both. The core's polarisation is included for O, and left out for the metals. The nuclear g-factors are 5.586 for ¹H, −0.758 for ¹⁷O, 1.231 for ¹¹⁵In, 1.344 for ⁶⁹Ga and 0.350 for ⁶⁷Zn, from PySCF's table. An atom's spin is that within its own sphere, so the atoms' spins add up to less than one, and H's small sphere holds only about 37% of a neutral H atom's. The spread is the share of the atoms over which the spin lies, by the participation ratio of their spins' sizes. The pattern's standard deviation is that in field of all the ESR lines together, resolved splittings included, from the couplings of all the cell's In, Ga and H, taken as those isotopes, over all directions, at a g of 2 and in a much greater field. It isn't one line's width, and where one nucleus gives most of it, ESR may see separate lines. In, Ga and Zn count as bonded to O within 2.65, 2.35 and 2.5 Å, and to H within 2.45, 2.2 and 2.25, and H to O within 1.3. Sites with no such form, which can be most of them, give no value. Two sites that lead to one form count once, and a quantity is over those that have it in all its methods.", "film's_making": "The film is modelled by 8 cubic, periodic and stoichiometric cells of 162 atoms, with no surface and no hydrogen of their own. A learned potential cooled each from a melt, at 10 K/ps from 1,900 to 700 K, at no pressure. r²SCAN relaxed the cells to zero pressure, though a cube keeps a shear stress of about 1 GPa, and aged them: it put a vacancy (neutral, and +2) or a proton at each O, or a hydride beside each metal atom, relaxed, undid that and relaxed again, and kept any form that was over 0.04 eV lower with no O–O or metal–metal bond. A wider search can still find lower ones. A sputtered or ALD film isn't made so, and its structure may differ.", "known_errors": "Such a form is almost never the stable one, and many sites have none. Of about 2,100, 99% lay over the mean of the two neighbouring charges in HSE06, and a neutral H atom by 1.7 to 3.2 eV. In eight small radicals in r²SCAN, each element's largest principal values were on average within 3% of those of PySCF with all electrons. In another, whose spin lies in a p orbital of O, r²SCAN's isotropic part there was 50% too large, and HSE06's 4%. At a Zn with spin in its d shell, the core's term that is left out can exceed the isotropic coupling. In six defects' cells in r²SCAN, four k-points moved the largest isotropic coupling by at most 3%, though in three the gap closed, so a larger cell, which wasn't tried, might not hold the electron so. LAK's and HSE06's values are at r²SCAN's structure, and would differ at their own. No second code has repeated a film.", "lab_check": "Against the largest principal values at ten nuclei, of interstitial Zn in ZnSe, H in CaF₂, muonium in MgO and the radicals ZnH, GaO and InO, HSE06's median miss was 5%, with eight within 30%, which passes our bars of 15% and three quarters. r²SCAN's was 5%, and LAK's 6%. But the only Ga and In among them, in GaO and InO, were 46 and 68% too small in HSE06, 30 and 44% in r²SCAN, and 10 and 12% in LAK. We found no measured coupling of a vacancy, or in a film.", "summary_of": "Hyperfine couplings", "density_g/cm³": 5.17, "cells": 8, "the standard deviation of the whole ESR pattern at charge 0 (with one electron trapped on metals), in mT": {"values": 33, "how_many_of_those_are_of_a_form_that": {"lies over another that a wider search found at its site": 13, "is shallow in r²SCAN, and may ionise in a larger cell": 11, "relaxes to another structure in HSE06": 1}, "mean": {"r²SCAN": 71.1, "LAK": 74.6, "HSE06": 74.4}, "standard_deviation": {"r²SCAN": 48.8, "LAK": 52.8, "HSE06": 51.7}}, "¹H's isotropic coupling at an H that isn't a hydroxyl's at charge 0 (with one electron trapped on metals), in MHz": {"values": 33, "how_many_of_those_are_of_a_form_that": {"lies over another that a wider search found at its site": 13, "is shallow in r²SCAN, and may ionise in a larger cell": 11, "relaxes to another structure in HSE06": 1}, "mean": {"r²SCAN": 66, "LAK": 61, "HSE06": 59}, "standard_deviation": {"r²SCAN": 66, "LAK": 64, "HSE06": 62}, "least": {"r²SCAN": -29, "LAK": -57, "HSE06": -41}, "mean_by_the_atom's_neighbours,_or_for_a_hydroxyl's_H_by_its_O's": {"Ga (3 values)": {"r²SCAN": 68, "LAK": 68, "HSE06": 60}, "Ga2 (9 values)": {"r²SCAN": 66, "LAK": 55, "HSE06": 59}, "GaZn (12 values)": {"r²SCAN": 71, "LAK": 67, "HSE06": 63}, "Zn2 (9 values)": {"r²SCAN": 59, "LAK": 56, "HSE06": 53}}}, "⁶⁷Zn's isotropic coupling at the metal with the most spin at charge 0 (with one electron trapped on metals), in MHz": {"values": 9, "how_many_of_those_are_of_a_form_that": {"lies over another that a wider search found at its site": 4, "is shallow in r²SCAN, and may ionise in a larger cell": 5, "relaxes to another structure in HSE06": 1}, "mean": {"r²SCAN": 487, "LAK": 496, "HSE06": 501}, "standard_deviation": {"r²SCAN": 145, "LAK": 154, "HSE06": 149}, "least": {"r²SCAN": 340, "LAK": 337, "HSE06": 347}}, "⁶⁹Ga's isotropic coupling at the metal with the most spin at charge 0 (with one electron trapped on metals), in MHz": {"values": 24, "how_many_of_those_are_of_a_form_that": {"is shallow in r²SCAN, and may ionise in a larger cell": 6, "lies over another that a wider search found at its site": 9}, "mean": {"r²SCAN": 2290, "LAK": 2421, "HSE06": 2402}, "standard_deviation": {"r²SCAN": 934, "LAK": 1022, "HSE06": 992}, "least": {"r²SCAN": 636, "LAK": 687, "HSE06": 693}}}